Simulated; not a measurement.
{"material": "amorphous Sc₀.₆Ti₀.₄O₁.₇ on GaN", "family": "amorphous insulators on GaN and silicon carbide", "design": {"channel": "GaN", "host": "Sc", "guest": "Ti", "share": 0.4, "nitrogen": 0}, "what": "one cell of amorphous Sc₀.₆Ti₀.₄O₁.₇", "formula": "Sc24Ti16O68", "method": "Quenched from the melt with the learned potential PET-MAD, which also gave the vibrations, and relaxed with its cell in r²SCAN (our DFT code). The gap with vibrations is from one snapshot, so its difference from the gap at rest is noisy. A gap is at Γ. It passes over one filled level for every 20 anions, and up to as many empty ones that are spread over fewer than ten atoms. The optical permittivity is from r²SCAN in VASP.", "check_against_measurements": {"summary": "Barriers for holes were compared with 18 photoemission values from three groups, mostly of simple oxides on GaN. A change of insulator within one group's values was 0.63 eV off, against 1.03 eV for predicting no change, but among the metal oxides alone it was hardly better than predicting no change. Barriers for electrons failed the same check (1.6 eV off, no better than no change), and oxynitrides, the interface's own dipole and the other properties are unchecked.", "properties": {"barrier for holes": {"bar": "missed, with an error in a change of 0.63 eV, where 0.5 was allowed and predicting no change gives 1.03", "least_change_taken_as_resolved": "0.65 eV"}}, "failed": {"barrier for electrons": "an error in a change of 1.63 eV, against a bar of 0.50 and 1.60 for predicting no change"}}, "known_limit": "Against 12 measured cases on GaN and SiC, ten of this method's conduction edges were within about 0.8 eV, as often high as low. MgO's was about 3 eV too low, and that of an oxide of Al and Ti 1.5 eV too high. So a change in the barrier for electrons between insulators was no better than predicting none.", "caveats": ["By our own rule, a cell is partly crystallised if its cations' strongest Bragg peak is over half a perfect crystal's. Glassy ones have 0.15 to 0.4 of it, and some lie between.", "The hybrid's gaps of these glasses can miss those of real films by about 2 eV either way. Silica's is 9.9 eV against a measured 8.9 (Afanas'ev and Stesmans, 2000), and MgO's barriers on GaN are 2.3 eV for holes and 0.1 for electrons, against a measured 1.2 and 2.8 (Supardan and colleagues, 2019)."], "quench_ps": 14.4, "partly_crystallised": false, "density_g_cm3": 3.449, "optical_permittivity_zz": 4.27, "gap_ev": {"r2scan": 3.737, "hse06": 4.985, "dielectric_dependent_pbe0": 5.6, "dielectric_dependent_pbe0_with_vibrations": 5.269}, "cations": {"Sc": {"anions_around": 5.958, "median_bond_angstrom": 2.12}, "Ti": {"anions_around": 5.062, "median_bond_angstrom": 1.907}}, "largest_force_left_ev_angstrom": 0.042, "structure_from_learned_potential": {"lattice_angstrom": [[11.221, 0.0, 0.0], [0.0, 11.221, 0.0], [0.0, 0.0, 11.221]], "sites_fractional": [["O", 0.1659, 0.4732, 0.597], ["Sc", 0.6497, 0.6123, 0.8622], ["O", 0.7347, 0.5689, 0.4845], ["O", 0.0964, 0.9716, 0.0252], ["Sc", 0.4684, 0.0172, 0.7003], ["Sc", 0.2505, 0.4983, 0.7656], ["O", 0.6584, 0.9963, 0.7241], ["O", 0.7717, 0.8007, 0.6255], ["Sc", 0.2693, 0.2526, 0.2281], ["O", 0.0776, 0.5875, 0.816], ["O", 0.4558, 0.2227, 0.278], ["Ti", 0.4239, 0.7216, 0.7567], ["Sc", 0.6707, 0.9275, 0.5355], ["O", 0.0959, 0.2098, 0.0953], ["O", 0.5109, 0.3285, 0.8754], ["O", 0.2747, 0.8251, 0.0474], ["Sc", 0.4894, 0.3984, 0.333], ["Sc", 0.9344, 0.4762, 0.8531], ["O", 0.4016, 0.1246, 0.8401], ["O", 0.7331, 0.921, 0.9672], ["O", 0.2786, 0.2572, 0.5434], ["O", 0.3635, 0.88, 0.7861], ["O", 0.1739, 0.6131, 0.411], ["O", 0.4053, 0.0197, 0.0438], ["O", 0.9023, 0.4454, 0.3235], ["Sc", 0.0053, 0.0264, 0.8511], ["Ti", 0.9302, 0.8692, 0.5965], ["O", 0.8299, 0.9323, 0.2194], ["O", 0.8168, 0.2563, 0.4819], ["O", 0.5991, 0.7744, 0.8168], ["O", 0.5224, 0.1785, 0.6338], ["O", 0.0015, 0.7385, 0.9942], ["O", 0.2675, 0.4531, 0.9367], ["Sc", 0.4535, 0.7884, 0.4458], ["Ti", 0.7265, 0.8814, 0.8117], ["Ti", 0.9315, 0.9466, 0.3435], ["O", 0.6276, 0.822, 0.3956], ["O", 0.2415, 0.074, 0.2231], ["O", 0.5365, 0.7519, 0.151], ["O", 0.7367, 0.2557, 0.6895], ["Ti", 0.098, 0.0593, 0.169], ["O", 0.1207, 0.3005, 0.3233], ["Sc", 0.4029, 0.8775, 0.1669], ["Ti", 0.1873, 0.3627, 0.4722], ["O", 0.616, 0.5336, 0.0202], ["O", 0.0704, 0.888, 0.233], ["O", 0.8401, 0.6392, 0.833], ["O", 0.349, 0.2686, 0.0548], ["Ti", 0.5849, 0.5886, 0.1635], ["Sc", 0.1928, 0.2834, 0.9392], ["O", 0.4947, 0.9189, 0.5615], ["Ti", 0.5303, 0.0799, 0.3135], ["Sc", 0.3973, 0.2854, 0.7001], ["Sc", 0.1451, 0.6452, 0.5805], ["O", 0.738, 0.6554, 0.2264], ["O", 0.628, 0.158, 0.9896], ["Sc", 0.8131, 0.6109, 0.6396], ["Ti", 0.7716, 0.5285, 0.333], ["O", 0.811, 0.3617, 0.9394], ["Sc", 0.4326, 0.4547, 0.983], ["O", 0.6117, 0.0065, 0.1915], ["O", 0.9008, 0.8855, 0.7867], ["Ti", 0.9016, 0.2849, 0.6278], ["Ti", 0.0064, 0.7334, 0.8333], ["O", 0.4323, 0.5104, 0.1639], ["O", 0.8562, 0.2315, 0.1719], ["O", 0.308, 0.4039, 0.3432], ["Ti", 0.4603, 0.1612, 0.9831], ["Sc", 0.5418, 0.5299, 0.5696], ["O", 0.2264, 0.307, 0.7626], ["O", 0.1632, 0.1061, 0.8527], ["Sc", 0.7525, 0.0549, 0.0792], ["O", 0.9984, 0.0891, 0.3125], ["O", 0.5765, 0.3615, 0.4871], ["O", 0.3355, 0.7657, 0.3028], ["Sc", 0.2666, 0.9661, 0.9263], ["Sc", 0.3044, 0.5839, 0.288], ["Ti", 0.2136, 0.9009, 0.6666], ["Sc", 0.1589, 0.7819, 0.3557], ["Sc", 0.944, 0.2709, 0.3421], ["Sc", 0.68, 0.2744, 0.8597], ["O", 0.9847, 0.7122, 0.6419], ["O", 0.4667, 0.579, 0.3971], ["O", 0.4083, 0.4536, 0.6661], ["O", 0.1577, 0.6744, 0.1914], ["Sc", 0.6812, 0.8291, 0.232], ["O", 0.062, 0.9755, 0.6372], ["O", 0.4832, 0.6953, 0.6086], ["Ti", 0.6538, 0.2315, 0.5436], ["O", 0.6355, 0.0969, 0.441], ["O", 0.1301, 0.8556, 0.8183], ["O", 0.0354, 0.3675, 0.9503], ["O", 0.8479, 0.9752, 0.4887], ["Sc", 0.1471, 0.1698, 0.6619], ["O", 0.8899, 0.1198, 0.9644], ["O", 0.6628, 0.5353, 0.7082], ["O", 0.2298, 0.8154, 0.529], ["O", 0.645, 0.4523, 0.258], ["Ti", 0.9261, 0.2635, 0.0315], ["O", 0.9965, 0.8213, 0.4414], ["O", 0.9048, 0.4422, 0.6797], ["Ti", 0.1179, 0.7933, 0.0936], ["O", 0.2706, 0.6749, 0.7126], ["O", 0.4525, 0.5999, 0.8615], ["O", 0.9698, 0.1799, 0.7321], ["O", 0.2838, 0.0419, 0.6425], ["O", 0.0439, 0.2739, 0.5334], ["O", 0.4286, 0.9635, 0.3316]]}, "structure_after_r2scan": {"lattice_angstrom": [[11.205, 0.097, 0.026], [0.097, 11.266, -0.052], [0.026, -0.052, 11.185]], "sites_fractional": [["O", 0.1664, 0.4768, 0.5912], ["Sc", 0.6469, 0.6175, 0.8646], ["O", 0.7225, 0.5744, 0.489], ["O", 0.1009, 0.9745, 0.0224], ["Sc", 0.4686, 0.0169, 0.7004], ["Sc", 0.2423, 0.501, 0.7647], ["O", 0.6588, 0.9938, 0.718], ["O", 0.7715, 0.7996, 0.6254], ["Sc", 0.2689, 0.25, 0.2276], ["O", 0.073, 0.5881, 0.8162], ["O", 0.4571, 0.2183, 0.2741], ["Ti", 0.4208, 0.7218, 0.7577], ["Sc", 0.6685, 0.9229, 0.53], ["O", 0.1015, 0.2131, 0.095], ["O", 0.5065, 0.3265, 0.8763], ["O", 0.2808, 0.8295, 0.0443], ["Sc", 0.4898, 0.3935, 0.334], ["Sc", 0.9309, 0.4815, 0.8586], ["O", 0.3969, 0.1231, 0.8432], ["O", 0.7374, 0.9093, 0.957], ["O", 0.2802, 0.255, 0.5466], ["O", 0.363, 0.8809, 0.7842], ["O", 0.1759, 0.6193, 0.4026], ["O", 0.4045, 0.0227, 0.0462], ["O", 0.9088, 0.4543, 0.3586], ["Sc", 0.0022, 0.0291, 0.8594], ["Ti", 0.9337, 0.8702, 0.5923], ["O", 0.8278, 0.9246, 0.2162], ["O", 0.8162, 0.2497, 0.488], ["O", 0.5955, 0.7769, 0.8086], ["O", 0.5206, 0.1775, 0.6378], ["O", 0.0024, 0.748, 0.9899], ["O", 0.2668, 0.456, 0.9351], ["Sc", 0.4461, 0.7882, 0.4491], ["Ti", 0.7275, 0.874, 0.7968], ["Ti", 0.9313, 0.9457, 0.3376], ["O", 0.6216, 0.8164, 0.3936], ["O", 0.2361, 0.075, 0.2276], ["O", 0.5461, 0.7421, 0.1444], ["O", 0.7328, 0.2563, 0.6935], ["Ti", 0.0955, 0.0636, 0.1666], ["O", 0.1219, 0.2933, 0.3289], ["Sc", 0.4133, 0.8741, 0.1628], ["Ti", 0.189, 0.3588, 0.4737], ["O", 0.6226, 0.5234, 0.0165], ["O", 0.0721, 0.8909, 0.2281], ["O", 0.8361, 0.6467, 0.8322], ["O", 0.3474, 0.2712, 0.0553], ["Ti", 0.5933, 0.5787, 0.1615], ["Sc", 0.1921, 0.2882, 0.9413], ["O", 0.4925, 0.9203, 0.5596], ["Ti", 0.5279, 0.074, 0.3111], ["Sc", 0.3976, 0.2882, 0.7064], ["Sc", 0.1478, 0.6482, 0.5716], ["O", 0.7449, 0.6462, 0.2289], ["O", 0.6276, 0.1542, 0.9878], ["Sc", 0.8118, 0.6095, 0.6413], ["Ti", 0.7712, 0.526, 0.3427], ["O", 0.8121, 0.36, 0.9383], ["Sc", 0.4315, 0.4583, 0.9816], ["O", 0.6053, 0.9916, 0.1872], ["O", 0.9043, 0.8899, 0.7786], ["Ti", 0.8981, 0.2838, 0.6343], ["Ti", 0.0074, 0.7385, 0.8293], ["O", 0.4394, 0.5067, 0.1637], ["O", 0.8711, 0.2774, 0.1826], ["O", 0.3066, 0.4013, 0.3402], ["Ti", 0.4585, 0.1618, 0.9852], ["Sc", 0.5397, 0.5289, 0.5721], ["O", 0.2225, 0.3097, 0.7635], ["O", 0.1588, 0.1091, 0.8521], ["Sc", 0.7457, 0.0361, 0.0684], ["O", 0.9853, 0.0916, 0.3033], ["O", 0.5761, 0.3577, 0.4898], ["O", 0.3437, 0.7626, 0.2965], ["Sc", 0.2695, 0.9713, 0.9244], ["Sc", 0.3081, 0.5818, 0.2854], ["Ti", 0.2144, 0.9016, 0.6626], ["Sc", 0.1658, 0.7871, 0.3481], ["Sc", 0.9462, 0.2768, 0.3523], ["Sc", 0.6779, 0.2766, 0.8638], ["O", 0.9863, 0.7125, 0.6374], ["O", 0.461, 0.5707, 0.4011], ["O", 0.4069, 0.4554, 0.6724], ["O", 0.1636, 0.6786, 0.1838], ["Sc", 0.6847, 0.8176, 0.2332], ["O", 0.0635, 0.9737, 0.6284], ["O", 0.4802, 0.6951, 0.6086], ["Ti", 0.6521, 0.227, 0.5457], ["O", 0.6318, 0.0931, 0.4402], ["O", 0.1305, 0.8581, 0.8146], ["O", 0.0348, 0.3746, 0.9558], ["O", 0.8452, 0.9692, 0.4836], ["Sc", 0.1463, 0.1709, 0.6666], ["O", 0.8919, 0.117, 0.9866], ["O", 0.6614, 0.5366, 0.712], ["O", 0.2416, 0.8158, 0.5228], ["O", 0.6484, 0.4476, 0.2635], ["Ti", 0.9271, 0.2721, 0.0372], ["O", 0.0045, 0.8251, 0.4374], ["O", 0.9009, 0.4415, 0.6859], ["Ti", 0.1229, 0.7972, 0.0881], ["O", 0.2673, 0.6756, 0.7117], ["O", 0.4534, 0.606, 0.8682], ["O", 0.9657, 0.1773, 0.7375], ["O", 0.2826, 0.0421, 0.645], ["O", 0.0432, 0.276, 0.5411], ["O", 0.4219, 0.9645, 0.3292]]}, "run_times": ["r²SCAN and HSE06 on the channel's crystal in our DFT code (4 atoms): 11 s on 16 vCPUs (Intel Xeon).", "melt, quench and vibrations of the glass with PET-MAD, 6 runs (108 atoms): 1,281 to 2,616 s each on 4 vCPUs (AMD EPYC, Intel Xeon).", "r²SCAN relaxation of the glass in our DFT code, 6 runs (108 atoms): 129 to 663 s each on 16 vCPUs (AMD EPYC, Intel Xeon).", "levels of the glass in our DFT code, once with HSE06 and twice with dielectric-dependent PBE0, 6 runs (108 atoms): 391 to 522 s each on 16 vCPUs (AMD EPYC, Intel Xeon).", "melt and quench of the insulator on the channel with PET-MAD, 10 runs (285 atoms): 726 to 2,627 s each on 16 vCPUs (AMD EPYC, Intel Xeon).", "r²SCAN relaxation of the stack in our DFT code, 10 runs (375 atoms): 384 to 716 s each on 16 vCPUs (AMD EPYC, Intel Xeon)."]}